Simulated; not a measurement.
{"formula": "GdTmCu2O4", "space_group": "P-3m1", "property": "refractive index and optical absorption", "method": {"name": "r²SCAN by independent particles, moved to HSE06's gap, without excitons, local fields, phonons or spin–orbit coupling", "program": "our DFT code", "known_error": "We have no test on magnets or with 4f electrons held in the core, and in our tests on 54 other crystals with direct gaps over 1.2 eV, it missed the refractive index measured below the gap by 3% on average."}, "notes": ["In a magnet one shift for all transitions is crude, and those within an ion's own shell, which colour many such crystals, are missing. The 4f electrons of Tm are held in the core, so every transition from or to them is missing, and the real crystal can absorb light below these onsets. r²SCAN misplaces the f levels of Gd, so the transitions from or to them are unreliable.", "Spin–orbit coupling, which is left out, may lower the onsets.", "The onsets share the error of HSE06's gap. In our tests on 80 compounds of Cu or Ag, HSE06 missed the measured gap by 0.35 eV on average, and was usually too narrow.", "The remaining notes are on the crystal's structure and ground state.", "Tm is calculated as trivalent, with its 4f electrons held in the core, so their moment and levels are left out. Its PAW file is pslibrary's, regenerated with an added f projector that was set by agreement with VASP.", "r²SCAN binds monovalent Cu in oxides too weakly against divalent Cu and the metal, by about 0.1 eV for each Cu atom in our test against measurement. So it makes Cu₂O unstable against CuO and Cu, though the real one is stable. Tm's empty 4f level may really lie below the conduction band, and narrow the gap.", "The gap in r²SCAN is usually too narrow, unless a real 4f level lies inside it.", "r²SCAN can choose the wrong magnetic order, or give one to a crystal that really has none."], "values": {"refractive_index_at_long_wavelengths": 2.08, "electronic_permittivity": 4.34, "refractive_index_at_589_nm": 2.17, "refractive_index_at_589_nm_by_polarisation": {"across c": 2.23, "along c": 2.05}, "birefringence_at_long_wavelengths": 0.142, "birefringence_at_589_nm": 0.182, "abbe_number": 16, "onset_of_direct_absorption_at_1_per_μm_eV": 4.05, "onset_above_band_gap_eV": 0.1, "onset_of_direct_absorption_at_10_per_μm_eV": 4.08, "direct_absorption_at_589_nm_per_μm": 0, "efficiency_of_an_ideal_solar_cell_0.5_μm_thick_by_direct_absorption_percent": 0.0}, "structure": {"cell": {"a": 3.527, "c": 11.338}, "sites": [["Gd", "1a", 0, 0, 0], ["Tm", "1b", 0, 0, 0.5], ["Cu", "2d", "1/3", "2/3", 0.254], ["O", "2d", "1/3", "2/3", 0.0946], ["O", "2d", "1/3", "2/3", 0.4135]], "relaxed_in": "r²SCAN", "starting_structure": "a calculated one from the Open Quantum Materials Database"}, "ground_state": {"method": "r²SCAN", "program": "our DFT code", "energy_above_hull_meV_per_atom": 33, "magnetic_order_without_the_4f_moments_of_Tm": "antiferromagnetic"}, "notes_on_the_results": {"notes": ["Every transition is moved up by 1.03 eV, which makes the least direct gap 4.05 eV, as in HSE06. The band gap in HSE06 is 3.95 eV, and without phonons nothing is absorbed between the two.", "The transition across r²SCAN's least direct gap is allowed: its Kane energy 2|p|²/m is 2.49 eV, as a mean over polarisations (3.7 across c and 0.09 along c). That is summed over the 3 transitions within about 0.03 eV of the lowest.", "The polarisations' onsets lie close together: their spread, from where one reaches 1 per μm to where all do, is 0.07 eV.", "Up to 11 eV, the mean ε₂, smoothed by 0.1 eV, has peaks of 6.6 at 4.8 eV, 2.4 at 6.2 eV, 3.3 at 7.6 eV and 4.3 at 9.1 eV."]}, "run_times": {"this_property": ["Our DFT code, HSE06 single point with band energies (16 atoms, 36 k-points, bands at 3 k-points, spin-polarised): 4.9 min on 16 vCPUs (Intel Xeon).", "Our DFT code, r²SCAN single point with independent-particle optics (16 atoms, 288 k-points, 177 bands, k·p interpolation between the k-points, spin-polarised): 6.2 min on 16 vCPUs (Intel Xeon).", "Our DFT code, r²SCAN single point with independent-particle optics (16 atoms, 288 k-points, 1 k-point for the optics, 61 empty bands, spin-polarised): 1.8 min on 16 vCPUs (Intel Xeon).", "Together these used 3.4 vCPU-hours."]}}